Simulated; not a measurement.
{"material": "amorphous Lu₂O₃ on In₂AsP", "family": "amorphous insulators on silicon, germanium and other cubic channels", "design": {"channel": "In2AsP", "host": "Lu", "guest": null, "share": 0.3, "nitrogen": 0}, "what": "one periodic stack of amorphous Lu₂O₃ and In₂AsP(001), with two interfaces", "formula": "In48Lu58As20O99P20", "method": "A stack is periodic, with two abrupt interfaces on In₂AsP(001), and has no native oxide, interlayer, hydrogen or fixed charge. Both of the channel's faces end in In. The insulator has just enough extra anions to take the electrons of the faces' cut bonds. The channel is an unstrained, ordered cell of eight atoms, and not a random alloy. The insulator was melted and quenched between the faces by the learned potential PET-MAD, with every mass set to 25 u, under restraints that keep the channel whole, its back bonds free of anions, the anions apart and the film unpolarised. Then r²SCAN relaxed it for up to about eight steps at one k-point, with the channel's inner planes held, and lined up the two sides by the potentials at their atoms. The insulator's edges are medians over 6 cells of the glass alone, which PET-MAD quenched and r²SCAN relaxed. They are from PBE0 with 1/ε∞ of exact exchange, in one snapshot of PET-MAD's zero-point and 300 K vibrations. The channel's edges are HSE06's at r²SCAN's lattice, with the valence edge raised as spin–orbit coupling raises r²SCAN's. The code is our DFT code, but for the channel's lattice and spin–orbit shift and the glass's ε∞, which are VASP's.", "check_against_measurements": {"summary": "This method failed its check, against internal photoemission from one group on 12 channels and photoemission from seven groups on silicon. Between channels, a change in the insulator's conduction edge over the channel's valence edge was 0.68 eV off (root mean square), where 0.5 was allowed and predicting no change gives 0.70. A change of insulator was 0.69 eV off for electrons, against 0.64, and 0.87 for holes, against 0.92. Without silica, both were about twice as far off as predicting no change. Against internal photoemission, the conduction edges of insulators other than silica lay 0.5 eV too low on silicon, on average, and 0.5 eV too high on germanium. Barriers for holes were 0.7 eV too high on average, and Al₂O₃'s and HfO₂'s on silicon 0.9 to 2.3 eV too high. Nine of the alloy channels weren't compared, SiGe among them. The channel's gap, which the barrier for electrons subtracts, is unchecked, as are the density, the permittivity and the bonds.", "properties": {}}, "caveats": ["The potential feels no long-range field, and it sets where the ions near the interface end up, and so the interface's dipole. Melting eight pairs again in r²SCAN moved their mean barriers by up to 0.7 eV, and the standard errors leave that out.", "A stack has a gap if r²SCAN gives it over 0.3 eV at its one k-point. The others are averaged in, and the mean is unsound if they are the majority.", "By our own rule, a cell is partly crystallised if its cations' strongest Bragg peak is over half a perfect crystal's. Glassy ones have 0.15 to 0.4 of it, and some lie between.", "The hybrid's gaps of these glasses can miss those of real films by about 2 eV either way. Silica's is 9.9 eV against a measured 8.9 (Afanas'ev and Stesmans, 2000)."], "this_stack": {"electron_barrier_ev": 2.564, "hole_barrier_ev": 2.187, "r2scan_gap_at_one_k_point_ev": 1.5}, "mean_of_all_stacks": {"electron_barrier_ev": 2.565, "hole_barrier_ev": 2.186, "percent_with_a_gap": 100.0}, "partly_crystallised": false, "strongest_bragg_peak_of_the_cations": 0.273, "mean_atom_of_the_channel_faces": {"bonds_to_insulator_anions": 2.375, "bonds_to_insulator_cations": 0.438, "bonds_along_the_face": 0.0, "share_with_under_four_bonds": 0.0}, "largest_force_left_ev_angstrom": 0.205, "quench_ps": 14.1, "structure_from_learned_potential": {"lattice_angstrom": [[12.012, 0.0, 0.0], [0.0, 12.012, 0.0], [0.0, 0.0, 32.146]], "sites_fractional": [["In", 0.0212, 0.985, 0.4765], ["In", 0.2461, 0.2483, 0.4665], ["In", 0.0256, 0.5222, 0.457], ["In", 0.246, 0.7432, 0.4505], ["In", 0.5404, 0.0158, 0.472], ["In", 0.7534, 0.2599, 0.4697], ["In", 0.5075, 0.5068, 0.4751], ["In", 0.7406, 0.7371, 0.4674], ["P", 0.1298, 0.3719, 0.4174], ["As", 0.3867, 0.1195, 0.4244], ["P", 0.124, 0.8823, 0.4148], ["As", 0.3939, 0.6194, 0.4174], ["P", 0.6293, 0.3774, 0.4225], ["As", 0.8856, 0.1195, 0.4289], ["P", 0.6368, 0.8804, 0.4239], ["As", 0.8816, 0.6382, 0.4167], ["In", 0.002, 0.2466, 0.3744], ["In", 0.2524, 0.0059, 0.3731], ["In", 0.0096, 0.7567, 0.3699], ["In", 0.2511, 0.5017, 0.3726], ["In", 0.5092, 0.2514, 0.3754], ["In", 0.7554, 0.0082, 0.375], ["In", 0.5111, 0.756, 0.373], ["In", 0.7477, 0.5013, 0.3745], ["P", 0.125, 0.125, 0.3269], ["As", 0.375, 0.375, 0.3269], ["P", 0.125, 0.625, 0.3269], ["As", 0.375, 0.875, 0.3269], ["P", 0.625, 0.125, 0.3269], ["As", 0.875, 0.375, 0.3269], ["P", 0.625, 0.625, 0.3269], ["As", 0.875, 0.875, 0.3269], ["In", 0.004, 0.0, 0.2802], ["In", 0.246, 0.25, 0.2802], ["In", 0.004, 0.5, 0.2802], ["In", 0.246, 0.75, 0.2802], ["In", 0.504, 0.0, 0.2802], ["In", 0.746, 0.25, 0.2802], ["In", 0.504, 0.5, 0.2802], ["In", 0.746, 0.75, 0.2802], ["P", 0.125, 0.375, 0.2335], ["As", 0.375, 0.125, 0.2335], ["P", 0.125, 0.875, 0.2335], ["As", 0.375, 0.625, 0.2335], ["P", 0.625, 0.375, 0.2335], ["As", 0.875, 0.125, 0.2335], ["P", 0.625, 0.875, 0.2335], ["As", 0.875, 0.625, 0.2335], ["In", 0.004, 0.25, 0.1868], ["In", 0.246, 0.0, 0.1868], ["In", 0.004, 0.75, 0.1868], ["In", 0.246, 0.5, 0.1868], ["In", 0.504, 0.25, 0.1868], ["In", 0.746, 0.0, 0.1868], ["In", 0.504, 0.75, 0.1868], ["In", 0.746, 0.5, 0.1868], ["P", 0.125, 0.125, 0.1401], ["As", 0.375, 0.375, 0.1401], ["P", 0.125, 0.625, 0.1401], ["As", 0.375, 0.875, 0.1401], ["P", 0.625, 0.125, 0.1401], ["As", 0.875, 0.375, 0.1401], ["P", 0.625, 0.625, 0.1401], ["As", 0.875, 0.875, 0.1401], ["In", 0.9969, 0.0059, 0.0947], ["In", 0.2395, 0.2569, 0.0942], ["In", 0.004, 0.5019, 0.09], ["In", 0.2491, 0.7435, 0.0939], ["In", 0.4968, 0.0079, 0.097], ["In", 0.7472, 0.252, 0.0922], ["In", 0.5042, 0.5011, 0.0917], ["In", 0.7513, 0.7485, 0.0934], ["P", 0.123, 0.3692, 0.0437], ["As", 0.3712, 0.1318, 0.0492], ["P", 0.1186, 0.8742, 0.0512], ["As", 0.3659, 0.6144, 0.0444], ["P", 0.6339, 0.3841, 0.0416], ["As", 0.8628, 0.1146, 0.0452], ["P", 0.6297, 0.8913, 0.0548], ["As", 0.8804, 0.6393, 0.0391], ["In", 0.9876, 0.2411, 1.0], ["In", 0.2515, 0.9851, 0.0099], ["In", 0.0306, 0.7561, 0.9943], ["In", 0.2448, 0.4752, 0.9896], ["In", 0.4996, 0.257, 0.0029], ["In", 0.7013, 0.0188, 0.9963], ["In", 0.5042, 0.767, 0.0173], ["In", 0.7746, 0.4943, 0.9925], ["O", 0.9202, 0.0114, 0.5387], ["O", 0.8406, 0.1358, 0.6119], ["O", 0.7141, 0.875, 0.958], ["O", 0.3189, 0.336, 0.8753], ["Lu", 0.0849, 0.9617, 0.6918], ["Lu", 0.0197, 0.3639, 0.5461], ["O", 0.7191, 0.5129, 0.5966], ["O", 0.2251, 0.7658, 0.8978], ["O", 0.1958, 0.1264, 0.753], ["O", 0.1255, 0.11, 0.6551], ["O", 0.6228, 0.2387, 0.7075], ["O", 0.4674, 0.9321, 0.5228], ["Lu", 0.8062, 0.5368, 0.7748], ["Lu", 0.8491, 0.9295, 0.9215], ["O", 0.0063, 0.8651, 0.9416], ["Lu", 0.9532, 0.3866, 0.9195], ["Lu", 0.0451, 0.2718, 0.6521], ["O", 0.1718, 0.6926, 0.7681], ["O", 0.4138, 0.5889, 0.5299], ["O", 0.8122, 0.3575, 0.6691], ["O", 0.6602, 0.592, 0.4782], ["Lu", 0.411, 0.7634, 0.553], ["Lu", 0.2988, 0.4308, 0.6756], ["O", 0.4363, 0.872, 0.9061], ["Lu", 0.8959, 0.8281, 0.5538], ["O", 0.1858, 0.3149, 0.5227], ["O", 0.7865, 0.797, 0.8803], ["O", 0.5739, 0.9507, 0.7914], ["O", 0.3877, 0.1425, 0.5412], ["Lu", 0.742, 0.9921, 0.6429], ["O", 0.6108, 0.6904, 0.76], ["O", 0.1668, 0.4028, 0.7833], ["O", 0.5353, 0.6846, 0.5908], ["O", 0.9552, 0.3975, 0.6057], ["O", 0.0704, 0.221, 0.5843], ["Lu", 0.5209, 0.2271, 0.6519], ["Lu", 0.95, 0.7726, 0.6499], ["O", 0.5653, 0.1193, 0.9651], ["O", 0.9485, 0.1908, 0.7131], ["O", 0.3867, 0.3574, 0.9721], ["O", 0.3324, 0.8957, 0.8073], ["O", 0.0198, 0.8263, 0.5075], ["Lu", 0.7955, 0.281, 0.729], ["Lu", 0.69, 0.4219, 0.8832], ["Lu", 0.8521, 0.636, 0.8704], ["O", 0.5771, 0.7795, 0.8433], ["O", 0.0511, 0.9358, 0.757], ["Lu", 0.4653, 0.9544, 0.8466], ["O", 0.7855, 0.5178, 0.9254], ["O", 0.2701, 0.8207, 0.5086], ["O", 0.3831, 0.8824, 0.9885], ["Lu", 0.0816, 0.5362, 0.6206], ["O", 0.8149, 0.2852, 0.8843], ["Lu", 0.2344, 0.8913, 0.6139], ["O", 0.7747, 0.7078, 0.5355], ["O", 0.0031, 0.7162, 0.5857], ["O", 0.9371, 0.6255, 0.8106], ["O", 0.8055, 0.835, 0.616], ["O", 0.6787, 0.6684, 0.6703], ["Lu", 0.4626, 0.9216, 0.6739], ["Lu", 0.0291, 0.0583, 0.5918], ["O", 0.4011, 0.2918, 0.6994], ["O", 0.0492, 0.3255, 0.8619], ["Lu", 0.4225, 0.4329, 0.9139], ["O", 0.4754, 0.4866, 0.6517], ["Lu", 0.5834, 0.0857, 0.7454], ["O", 0.8175, 0.2879, 0.5344], ["O", 0.143, 0.4168, 0.9365], ["O", 0.2436, 0.0288, 0.9459], ["Lu", 0.6088, 0.8025, 0.9116], ["Lu", 0.9532, 0.1675, 0.8599], ["O", 0.3905, 0.5084, 0.7316], ["Lu", 0.0787, 0.2636, 0.756], ["O", 0.9061, 0.3928, 0.7702], ["O", 0.8328, 0.0334, 0.865], ["O", 0.5715, 0.057, 0.6433], ["O", 0.0236, 0.2176, 0.9366], ["O", 0.8557, 0.6559, 0.7288], ["O", 0.1879, 0.3744, 0.6244], ["O", 0.3906, 0.3675, 0.4856], ["O", 0.407, 0.1003, 0.8759], ["O", 0.5092, 0.2086, 0.7845], ["Lu", 0.5028, 0.2807, 0.5322], ["O", 0.0535, 0.9076, 0.6268], ["Lu", 0.2882, 0.0025, 0.5152], ["Lu", 0.0508, 0.477, 0.8234], ["Lu", 0.4492, 0.255, 0.8432], ["O", 0.1011, 0.8682, 0.8384], ["O", 0.9964, 0.1322, 0.798], ["Lu", 0.2348, 0.7504, 0.8283], ["O", 0.6732, 0.4653, 0.7337], ["O", 0.2056, 0.5843, 0.6675], ["O", 0.1554, 0.6538, 0.9732], ["Lu", 0.2851, 0.1551, 0.6962], ["Lu", 0.7827, 0.3265, 0.6056], ["O", 0.6078, 0.2552, 0.5923], ["O", 0.9927, 0.5449, 0.888], ["O", 0.8811, 0.9341, 0.6909], ["O", 0.8276, 0.8668, 0.777], ["Lu", 0.257, 0.2318, 0.5843], ["O", 0.5979, 0.4319, 0.5296], ["Lu", 0.7336, 0.791, 0.7257], ["O", 0.3657, 0.1575, 0.6302], ["O", 0.922, 0.4736, 0.5054], ["O", 0.4145, 0.9006, 0.6067], ["O", 0.6762, 0.9858, 0.5755], ["Lu", 0.8957, 0.0341, 0.7518], ["O", 0.2542, 0.8962, 0.6795], ["O", 0.5238, 0.7074, 0.957], ["Lu", 0.5157, 0.3554, 0.7453], ["O", 0.7986, 0.0861, 0.948], ["O", 0.9347, 0.5977, 0.6507], ["Lu", 0.6996, 0.6949, 0.6036], ["Lu", 0.7236, 0.911, 0.83], ["Lu", 0.504, 0.0354, 0.581], ["O", 0.3255, 0.5649, 0.9343], ["O", 0.1613, 0.0894, 0.4834], ["Lu", 0.5122, 0.5055, 0.5865], ["Lu", 0.7586, 0.5185, 0.5269], ["Lu", 0.5249, 0.603, 0.7013], ["O", 0.394, 0.6676, 0.8056], ["O", 0.57, 0.2912, 0.8903], ["Lu", 0.1764, 0.2519, 0.9017], ["O", 0.2552, 0.737, 0.5849], ["O", 0.1211, 0.0904, 0.8694], ["Lu", 0.7733, 0.1088, 0.5498], ["Lu", 0.3499, 0.7425, 0.9447], ["O", 0.4667, 0.4303, 0.8084], ["O", 0.1254, 0.5222, 0.5569], ["O", 0.0642, 0.7767, 0.7004], ["O", 0.6212, 0.9876, 0.8823], ["Lu", 0.3079, 0.5079, 0.7918], ["O", 0.4255, 0.7572, 0.709], ["O", 0.1964, 0.5704, 0.8436], ["Lu", 0.4711, 0.805, 0.7723], ["O", 0.6335, 0.9184, 0.6995], ["O", 0.1659, 0.6065, 0.4818], ["O", 0.4253, 0.0475, 0.7145], ["Lu", 0.4214, 0.0267, 0.9371], ["O", 0.6317, 0.1491, 0.5023], ["Lu", 0.1368, 0.9259, 0.9017], ["Lu", 0.158, 0.5865, 0.9094], ["Lu", 0.7964, 0.5329, 0.6776], ["Lu", 0.5521, 0.6035, 0.8265], ["Lu", 0.2336, 0.7211, 0.7063], ["Lu", 0.1461, 0.0197, 0.8033], ["Lu", 0.6931, 0.1458, 0.9022], ["Lu", 0.1301, 0.7061, 0.5385], ["O", 0.1975, 0.0206, 0.5703], ["O", 0.8919, 0.3755, 0.9812], ["O", 0.385, 0.375, 0.5721], ["O", 0.753, 0.1256, 0.763], ["O", 0.7303, 0.5396, 0.835], ["O", 0.1639, 0.3102, 0.7001], ["Lu", 0.9991, 0.7612, 0.7644], ["O", 0.5483, 0.5325, 0.8865], ["Lu", 0.2803, 0.4683, 0.5275]]}, "structure_after_r2scan": {"lattice_angstrom": [[12.012, 0.0, 0.0], [0.0, 12.012, 0.0], [0.0, 0.0, 32.146]], "sites_fractional": [["In", 0.0112, 0.9809, 0.4766], ["In", 0.2407, 0.2447, 0.4679], ["In", 0.0185, 0.5151, 0.4556], ["In", 0.2422, 0.7386, 0.4469], ["In", 0.5283, 0.0127, 0.4734], ["In", 0.7404, 0.264, 0.4693], ["In", 0.4983, 0.5026, 0.4754], ["In", 0.7407, 0.7282, 0.4691], ["P", 0.1275, 0.3675, 0.4167], ["As", 0.3821, 0.1192, 0.4242], ["P", 0.1195, 0.8826, 0.4145], ["As", 0.3926, 0.6162, 0.4161], ["P", 0.6222, 0.3799, 0.4209], ["As", 0.8782, 0.1212, 0.4302], ["P", 0.6352, 0.8772, 0.4265], ["As", 0.8782, 0.6367, 0.416], ["In", 0.9986, 0.2433, 0.3748], ["In", 0.251, 0.0047, 0.3736], ["In", 0.0076, 0.755, 0.37], ["In", 0.2479, 0.4987, 0.3728], ["In", 0.5059, 0.2486, 0.3754], ["In", 0.7525, 0.0053, 0.3764], ["In", 0.5114, 0.7559, 0.3739], ["In", 0.746, 0.5001, 0.3744], ["P", 0.125, 0.125, 0.3269], ["As", 0.375, 0.375, 0.3269], ["P", 0.125, 0.625, 0.3269], ["As", 0.375, 0.875, 0.3269], ["P", 0.625, 0.125, 0.3269], ["As", 0.875, 0.375, 0.3269], ["P", 0.625, 0.625, 0.3269], ["As", 0.875, 0.875, 0.3269], ["In", 0.004, 0.0, 0.2802], ["In", 0.246, 0.25, 0.2802], ["In", 0.004, 0.5, 0.2802], ["In", 0.246, 0.75, 0.2802], ["In", 0.504, 0.0, 0.2802], ["In", 0.746, 0.25, 0.2802], ["In", 0.504, 0.5, 0.2802], ["In", 0.746, 0.75, 0.2802], ["P", 0.125, 0.375, 0.2335], ["As", 0.375, 0.125, 0.2335], ["P", 0.125, 0.875, 0.2335], ["As", 0.375, 0.625, 0.2335], ["P", 0.625, 0.375, 0.2335], ["As", 0.875, 0.125, 0.2335], ["P", 0.625, 0.875, 0.2335], ["As", 0.875, 0.625, 0.2335], ["In", 0.004, 0.25, 0.1868], ["In", 0.246, 0.0, 0.1868], ["In", 0.004, 0.75, 0.1868], ["In", 0.246, 0.5, 0.1868], ["In", 0.504, 0.25, 0.1868], ["In", 0.746, 0.0, 0.1868], ["In", 0.504, 0.75, 0.1868], ["In", 0.746, 0.5, 0.1868], ["P", 0.125, 0.125, 0.1401], ["As", 0.375, 0.375, 0.1401], ["P", 0.125, 0.625, 0.1401], ["As", 0.375, 0.875, 0.1401], ["P", 0.625, 0.125, 0.1401], ["As", 0.875, 0.375, 0.1401], ["P", 0.625, 0.625, 0.1401], ["As", 0.875, 0.875, 0.1401], ["In", 0.9936, 0.0093, 0.0951], ["In", 0.2371, 0.2588, 0.0943], ["In", 0.0014, 0.5033, 0.0893], ["In", 0.2475, 0.7439, 0.0936], ["In", 0.4939, 0.0102, 0.0969], ["In", 0.747, 0.2514, 0.0915], ["In", 0.501, 0.5027, 0.0914], ["In", 0.7505, 0.7487, 0.0933], ["P", 0.1171, 0.3672, 0.0435], ["As", 0.3659, 0.1317, 0.0491], ["P", 0.1125, 0.8739, 0.0526], ["As", 0.3589, 0.6108, 0.0441], ["P", 0.6281, 0.3822, 0.0419], ["As", 0.8562, 0.109, 0.0448], ["P", 0.6233, 0.8882, 0.0556], ["As", 0.8756, 0.639, 0.0384], ["In", 0.9792, 0.2391, 0.0001], ["In", 0.2436, 0.9843, 0.0108], ["In", 0.0236, 0.7606, 0.9946], ["In", 0.2383, 0.4692, 0.9884], ["In", 0.4916, 0.2573, 0.0026], ["In", 0.6876, 0.0133, 0.9965], ["In", 0.4956, 0.7663, 0.0172], ["In", 0.7656, 0.4926, 0.9928], ["O", 0.9079, 0.0032, 0.5376], ["O", 0.8238, 0.1332, 0.6086], ["O", 0.6976, 0.8681, 0.9585], ["O", 0.3042, 0.338, 0.8726], ["Lu", 0.0878, 0.9774, 0.6965], ["Lu", 0.0059, 0.3631, 0.5448], ["O", 0.6965, 0.5006, 0.5968], ["O", 0.2095, 0.7641, 0.8969], ["O", 0.1642, 0.108, 0.7437], ["O", 0.114, 0.1213, 0.6525], ["O", 0.6038, 0.2339, 0.7073], ["O", 0.4513, 0.9306, 0.5232], ["Lu", 0.7931, 0.5279, 0.7744], ["Lu", 0.8324, 0.9241, 0.9217], ["O", 0.9921, 0.8651, 0.9413], ["Lu", 0.9368, 0.3849, 0.9199], ["Lu", 0.026, 0.2811, 0.6497], ["O", 0.1424, 0.6884, 0.7701], ["O", 0.4073, 0.5842, 0.5282], ["O", 0.8083, 0.3565, 0.6682], ["O", 0.6528, 0.5877, 0.4795], ["Lu", 0.4026, 0.7597, 0.5526], ["Lu", 0.2765, 0.4437, 0.6721], ["O", 0.4172, 0.8672, 0.9078], ["Lu", 0.8966, 0.8218, 0.5542], ["O", 0.1737, 0.3165, 0.5223], ["O", 0.768, 0.793, 0.8805], ["O", 0.5509, 0.9641, 0.7979], ["O", 0.3649, 0.1385, 0.5409], ["Lu", 0.7262, 0.9951, 0.6348], ["O", 0.5866, 0.6771, 0.7605], ["O", 0.1518, 0.3925, 0.7847], ["O", 0.5381, 0.6853, 0.5853], ["O", 0.9386, 0.4056, 0.6035], ["O", 0.0548, 0.2201, 0.5823], ["Lu", 0.5022, 0.2063, 0.6538], ["Lu", 0.9194, 0.7894, 0.6564], ["O", 0.5551, 0.1196, 0.9655], ["O", 0.9248, 0.1786, 0.7119], ["O", 0.3794, 0.3558, 0.9706], ["O", 0.3131, 0.8939, 0.8059], ["O", 0.0059, 0.8153, 0.5026], ["Lu", 0.7738, 0.2784, 0.7275], ["Lu", 0.6747, 0.4186, 0.8826], ["Lu", 0.8351, 0.6324, 0.8702], ["O", 0.5581, 0.78, 0.8423], ["O", 0.0205, 0.9349, 0.7576], ["Lu", 0.439, 0.951, 0.8486], ["O", 0.773, 0.5108, 0.9254], ["O", 0.2626, 0.8115, 0.5055], ["O", 0.3749, 0.8819, 0.9903], ["Lu", 0.0486, 0.5554, 0.6161], ["O", 0.7998, 0.2818, 0.8857], ["Lu", 0.1938, 0.8543, 0.6133], ["O", 0.7827, 0.6928, 0.5366], ["O", 0.0241, 0.7384, 0.5896], ["O", 0.9195, 0.621, 0.8108], ["O", 0.7912, 0.8405, 0.6098], ["O", 0.6548, 0.6681, 0.6707], ["Lu", 0.4223, 0.9179, 0.6757], ["Lu", 0.0138, 0.0577, 0.593], ["O", 0.3849, 0.3031, 0.6924], ["O", 0.031, 0.3239, 0.8621], ["Lu", 0.4097, 0.4337, 0.9119], ["O", 0.4372, 0.5165, 0.6482], ["Lu", 0.5567, 0.0805, 0.7466], ["O", 0.7971, 0.2889, 0.5355], ["O", 0.1313, 0.4158, 0.9366], ["O", 0.2308, 0.0207, 0.9467], ["Lu", 0.5896, 0.797, 0.9118], ["Lu", 0.9346, 0.1651, 0.8594], ["O", 0.3699, 0.504, 0.7317], ["Lu", 0.0524, 0.2626, 0.7543], ["O", 0.8968, 0.3853, 0.769], ["O", 0.8114, 0.0328, 0.8661], ["O", 0.5552, 0.0305, 0.6457], ["O", 0.0124, 0.2173, 0.9369], ["O", 0.8368, 0.6507, 0.7275], ["O", 0.1708, 0.3787, 0.6221], ["O", 0.3785, 0.3643, 0.4862], ["O", 0.3848, 0.0999, 0.8773], ["O", 0.4745, 0.2092, 0.7812], ["Lu", 0.4881, 0.2753, 0.5339], ["O", 0.0219, 0.9232, 0.6361], ["Lu", 0.2687, 0.9932, 0.5174], ["Lu", 0.0371, 0.4741, 0.8233], ["Lu", 0.4337, 0.2502, 0.8427], ["O", 0.0836, 0.8676, 0.8376], ["O", 0.9756, 0.131, 0.797], ["Lu", 0.2185, 0.7462, 0.8274], ["O", 0.668, 0.4487, 0.7336], ["O", 0.1668, 0.5898, 0.6667], ["O", 0.1507, 0.664, 0.9727], ["Lu", 0.2629, 0.1706, 0.6917], ["Lu", 0.7618, 0.3228, 0.6054], ["O", 0.587, 0.254, 0.5962], ["O", 0.9775, 0.5434, 0.8887], ["O", 0.8126, 0.9163, 0.6915], ["O", 0.8002, 0.8623, 0.7782], ["Lu", 0.2425, 0.2419, 0.5844], ["O", 0.5853, 0.423, 0.528], ["Lu", 0.7059, 0.7897, 0.7258], ["O", 0.35, 0.1481, 0.6264], ["O", 0.9057, 0.4567, 0.4995], ["O", 0.3802, 0.8904, 0.6064], ["O", 0.6509, 0.9983, 0.572], ["Lu", 0.8674, 0.0312, 0.7505], ["O", 0.2335, 0.8884, 0.6785], ["O", 0.5065, 0.7032, 0.9578], ["Lu", 0.4963, 0.3546, 0.7434], ["O", 0.785, 0.081, 0.9494], ["O", 0.8824, 0.6202, 0.6381], ["Lu", 0.7004, 0.6858, 0.6036], ["Lu", 0.7012, 0.9113, 0.8316], ["Lu", 0.4738, 0.0275, 0.5829], ["O", 0.3115, 0.5625, 0.9341], ["O", 0.1526, 0.0852, 0.4831], ["Lu", 0.5001, 0.5079, 0.5858], ["Lu", 0.7473, 0.5049, 0.5266], ["Lu", 0.4933, 0.6116, 0.7006], ["O", 0.3748, 0.6628, 0.8054], ["O", 0.5548, 0.2876, 0.8898], ["Lu", 0.1617, 0.2523, 0.8999], ["O", 0.2501, 0.7116, 0.5807], ["O", 0.1037, 0.0892, 0.8683], ["Lu", 0.7612, 0.1058, 0.545], ["Lu", 0.3297, 0.7405, 0.9467], ["O", 0.4574, 0.4276, 0.8083], ["O", 0.1004, 0.525, 0.5531], ["O", 0.0397, 0.7829, 0.7032], ["O", 0.598, 0.9847, 0.8866], ["Lu", 0.2955, 0.4982, 0.794], ["O", 0.3886, 0.7513, 0.7109], ["O", 0.1819, 0.566, 0.8442], ["Lu", 0.4603, 0.8092, 0.7715], ["O", 0.5624, 0.8945, 0.7194], ["O", 0.1631, 0.5992, 0.4783], ["O", 0.4041, 0.0676, 0.708], ["Lu", 0.4105, 0.0233, 0.9384], ["O", 0.6179, 0.152, 0.5001], ["Lu", 0.123, 0.9245, 0.9013], ["Lu", 0.1424, 0.5863, 0.9096], ["Lu", 0.7748, 0.5332, 0.6777], ["Lu", 0.5364, 0.6027, 0.8247], ["Lu", 0.2041, 0.7163, 0.7093], ["Lu", 0.1225, 0.0164, 0.8022], ["Lu", 0.6763, 0.1412, 0.9041], ["Lu", 0.1259, 0.704, 0.5328], ["O", 0.1617, 0.9792, 0.5682], ["O", 0.8853, 0.376, 0.9831], ["O", 0.3706, 0.3755, 0.5721], ["O", 0.7279, 0.1251, 0.7635], ["O", 0.716, 0.5342, 0.8342], ["O", 0.1404, 0.3178, 0.6996], ["Lu", 0.9734, 0.7599, 0.7666], ["O", 0.5369, 0.534, 0.8866], ["Lu", 0.2674, 0.4708, 0.5272]]}, "definitions": "The barrier for holes is the channel's valence edge less the insulator's, and that for electrons is the insulator's conduction edge less the channel's. By our own rule, the glass's valence edge passes over one filled level for every 20 anions, which in oxides usually puts it 0.2 to 0.7 eV under the highest, and with nitrogen can put it further. Its conduction edge passes over up to as many empty levels that are spread over fewer than ten atoms.", "run_times": ["r²SCAN and HSE06 on the channel's crystal in our DFT code (8 atoms): 118 s on 16 vCPUs (AMD EPYC).", "melt, quench and vibrations of the glass with PET-MAD, 6 runs (100 atoms): 776 to 1,995 s each on 4 vCPUs (AMD EPYC, Intel Xeon).", "r²SCAN relaxation of the glass in our DFT code, 6 runs (100 atoms): 135 to 831 s each on 16 vCPUs (AMD EPYC).", "levels of the glass in our DFT code, once with HSE06 and twice with dielectric-dependent PBE0, 6 runs (100 atoms): 531 to 915 s each on 16 vCPUs (AMD EPYC, Intel Xeon).", "melt and quench of the insulator on the channel with PET-MAD, 10 runs (245 atoms): 1,055 to 3,282 s each on 16 vCPUs (AMD EPYC, Intel Xeon).", "r²SCAN relaxation of the stack in our DFT code, 10 runs (245 atoms): 354 to 1,009 s each on 16 vCPUs (AMD EPYC, Intel Xeon)."]}